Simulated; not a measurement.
{"formula": "Cs3K3CdCl8", "space_group": "R-3m", "property": "relaxed structure and formation energy", "method": {"name": "r²SCAN+rVV10", "program": "dft"}, "notes": ["A learned potential took the relaxation's first steps, and DFT finished it. No distortion of lower symmetry was looked for, except any that an order of spins or orbitals brings, so the crystal may be unstable against one.", "The hull is built from a list of measured and predicted phases of these elements, in the same method. Most of those were relaxed by a learned potential and then loosely by DFT, which in a few left the potential's cell as it was.", "A label such as Cl1 counts that element's sites, in the structure's order.", "The formation energy is relative to bcc Cs, bcc K, hcp Cd and Cl₂ molecules.", "Our list of phases has no other structure of this formula, so none was compared.", "The gap of a halide in r²SCAN+rVV10 is typically 25 to 35% too narrow, by our tests."], "values": {"formation_energy_eV_per_atom": -2.114, "energy_above_hull_meV_per_atom": 56, "cohesive_energy_eV_per_atom": 3.24, "band_gap_eV": 4.56, "gap_is_direct": false, "least_direct_gap_eV": 4.61, "density_g_per_cm3": 2.8, "volume_Å3_per_atom": 36.0, "magnetic_order": "none", "dimensions_of_bonding": 3, "is_polar": false, "nearest_neighbours_Å": {"Cd–Cl": 2.68, "K–Cl": 3.09, "Cs–Cl": 3.39}, "neighbours": {"Cs": "6 Cl (2 at 3.39 and 4 at 3.43 Å) [CsCl₆ octahedron, angles 68 to 112°]", "K": "6 Cl (2 at 3.09 and 4 at 3.15 Å) [KCl₆ octahedron, angles 73 to 107°]", "Cd": "6 Cl at 2.68 Å [CdCl₆ octahedron]", "Cl1": "3 K at 3.09 Å and 3 Cs at 3.39 Å", "Cl2": "1 Cd at 2.68 Å, 2 K at 3.15 Å and 2 Cs at 3.43 Å"}, "lowest_mixture_of_other_formulas": [{"formula": "Cs3KCdCl6", "space_group": "R-3c", "share_of_atoms": 0.733, "formation_energy_eV_per_atom": -2.127, "structure_is_by_analogy": true}, {"formula": "KCl", "space_group": "Fm-3m", "share_of_atoms": 0.267, "formation_energy_eV_per_atom": -2.288, "structure_is_from": "the Materials Project"}], "energy_above_that_mixture_meV_per_atom": 56}, "structure": {"cell": {"a": 8.893, "c": 23.658}, "sites": [["Cs", "9d", 0.5, 0, 0.5], ["K", "9e", 0.5, 0, 0], ["Cd", "3a", 0, 0, 0], ["Cl", "6c", 0, 0, 0.2605], ["Cl", "18h", 0.1436, 0.8564, 0.0637]], "relaxed_in": "r²SCAN+rVV10", "before_relaxation": {"source": "a calculated one from the Alexandria database", "space_group": "R-3m", "cell": {"a": 9.154, "c": 23.787}, "sites": [["Cs", "9d", 0.5, 0, 0.5], ["K", "9e", 0.5, 0, 0], ["Cd", "3a", 0, 0, 0], ["Cl", "6c", 0, 0, 0.2595], ["Cl", "18h", 0.1418, 0.8582, 0.0634]]}}, "notes_on_the_results": {"notes": ["No moments survive from a start with parallel spins.", "The band gap is indirect, from the zone-boundary point k = (0, 0, 1.5) to Γ. The least direct gap lies at Γ. Here k is in the reciprocal axes of the conventional cell."], "on_the_method": {"known_error": "On compounds with a large volume per atom in our tests, it missed measured formation enthalpies by 0.06 eV per atom and volumes by 1.7% on average. Its competing phases and elements may have used any of our builds. Put on one zero, their energies agreed within 0.13 meV per atom in nine of ten, but about one magnetic run in fifty ended in another state."}}, "run_times": {"relaxation_and_ground_state": ["The learned potential PET-MAD, first guess at the structure, which DFT may not use (15 atoms): 13 s on 4 vCPUs (Intel Xeon).", "r²SCAN+rVV10 single point (15 atoms, 16 k-points, spin-polarised): 16 s on 4 vCPUs (Intel Xeon).", "r²SCAN+rVV10 relaxation (15 atoms, 16 k-points, 5 steps): 22 s on 4 vCPUs (Intel Xeon).", "r²SCAN+rVV10 relaxation (15 atoms, 108 k-points, 2 steps): 10 s on 16 vCPUs (Intel Xeon).", "r²SCAN+rVV10 single point with band energies (15 atoms, 25 k-points, bands at 29 k-points): 7 s on 16 vCPUs (Intel Xeon).", "r²SCAN+rVV10 single point with band energies (15 atoms, 25 k-points, bands at 6 k-points): 11 s on 4 vCPUs (Intel Xeon).", "Together these used 8.7 vCPU-minutes."]}}